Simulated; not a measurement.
{"formula": "Cd2SiO4", "space_group": "Fddd", "property": "band gap", "method": {"name": "HSE06, without phonons or spin–orbit coupling, but for the values that name the coupling", "program": "dft", "known_error": "In our tests on 31 oxides and halides of Zn, Cd, Ga, In, Ge, Sn or Sb, HSE06's gap was nearly always narrower than the measured one, by 0.55 eV on average."}, "notes": ["HSE06's band edges were sought on its k-mesh, at points where the ground state's bands lie at or near their edges, and where its own levels pointed to a narrower gap. So a place that symmetry doesn't fix is usually taken from those bands, and is only rough.", "Coordinates of k are in the reciprocal axes of the conventional cell."], "values": {"band_gap_eV": 3.21, "gap_type": "indirect", "valence_top_at": "near k = (0, 0, 0.67)", "conduction_bottom_at": "Γ", "least_direct_gap_eV": 3.32, "least_direct_gap_at": "Γ", "band_gap_with_spin_orbit_eV": 3.21}, "structure": {"origin_choice": 2, "cell": {"a": 6.013, "b": 9.815, "c": 11.871}, "sites": [["Cd", "16f", 0.125, 0.4407, 0.125], ["Si", "8a", 0.125, 0.125, 0.125], ["O", "32h", 0.0306, 0.2709, 0.4488]], "relaxed_in": "r²SCAN", "starting_structure": "a calculated one from the Materials Project"}, "ground_state": {"method": "r²SCAN", "program": "dft", "energy_above_hull_meV_per_atom": 0, "band_gap_eV": 2.18, "magnetic_order": "none"}, "notes_on_the_results": {"notes": ["Spin–orbit coupling doesn't change the gap in r²SCAN on this structure, and so is taken not to change HSE06's."]}, "run_times": {"this_property": ["HSE06 single point with band energies (14 atoms, 63 k-points, bands at 4 k-points): 21 s on 16 vCPUs (AMD EPYC).", "r²SCAN+SOC single point with band energies (14 atoms, 63 k-points, with a search for the band edges over many further k-points): 18 s on 16 vCPUs (AMD EPYC).", "Together these used 10 vCPU-minutes.", "Of these, the runs added for a study of the band edges with spin–orbit coupling (methods run: r²SCAN+SOC) used 4.8 vCPU-minutes.", "A calculation may also rest on runs that weren't added for it."]}}